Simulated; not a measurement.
{"formula": "NaTlSr2Br6", "space_group": "R3", "property": "Bader charges", "method": {"name": "r²SCAN+rVV10, with Bader's analysis of the density", "program": "our DFT code", "known_error": "In our tests on over 100 crystals, our DFT code's and VASP's mean charges of an element differed by 0.01 e in the median, and by about 0.3 e at most, in perchlorates, where our DFT code's match a calculation with all the electrons."}, "notes": ["A Bader charge is not an oxidation state: in a salt it's usually smaller, and in an alloy it also counts how the atoms share the space.", "Our own script averages the atoms' charges, and gives any maximum of the density on a bond between two like atoms of a non-metal or metalloid to those atoms.", "The values leave out spin–orbit coupling.", "The remaining notes are on the crystal's structure and ground state.", "Without spin–orbit coupling, the gap in r²SCAN+rVV10 of a halide of Tl or Pb is typically about 10% too narrow.", "With spin–orbit coupling a gap in r²SCAN+rVV10 is usually too narrow, so it needn't be nearer the real one than the gap without."], "values": {"mean_charges_e": {"Na": 0.88, "Tl": 0.68, "Sr": 1.6, "Br": -0.79}, "mean_basin_volumes_Å3": {"Na": 10.1, "Tl": 33.3, "Sr": 19.7, "Br": 44.5}}, "structure": {"cell": {"a": 7.783, "c": 20.471}, "sites": [["Na", "3a", 0, 0, 0], ["Tl", "3a", 0, 0, 0.4863], ["Sr", "3a", 0, 0, 0.2001], ["Sr", "3a", 0, 0, 0.691], ["Br", "9b", 0.0164, 0.3529, 0.2681], ["Br", "9b", 0.0657, 0.7061, 0.7657]], "relaxed_in": "r²SCAN+rVV10", "starting_structure": "a calculated one from the Alexandria database"}, "ground_state": {"method": "r²SCAN+rVV10", "program": "our DFT code", "energy_above_hull_meV_per_atom": 68, "magnetic_order": "none"}, "notes_on_the_results": {"notes": ["The basins leave out 2% of the cell, where the density is under 0.001 electrons per bohr³."]}, "run_times": {"this_property": ["Our DFT code, r²SCAN+rVV10 single point with Bader charges (10 atoms, 5×5×5 k-mesh): 62 s on 4 vCPUs (Intel Xeon)."]}}